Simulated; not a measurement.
{"step": "CH3C(CH2)CH3* + O* → CH3C(CH2)CH2* + OH*", "face": "Mo(110)", "about": "Part of a network of reactions for the thermal atomic layer deposition of Mo on itself. The slab was cut from the crystal at rev-vdW-DF2's lattice (a = 3.149 Å), and is 6.7 Å thick, with its lowest 50% of atoms held. In rev-vdW-DF2's tests of this slab with Cl, CO and an adatom, a finer k-mesh than the energies' moved an energy of adsorption by up to 0.03 eV (1.5%), a wider cell (where the site was the same) by 0.02 eV (0.8%), and more held layers by 0.02 eV (0.9%), where the percentages are of those energies' mean size. ", "method": "Plane-wave PAW DFT in our DFT code. rev-vdW-DF2 made the structures and vibrations, from starts that learned potentials proposed, and r²SCAN+rVV10, optB88-vdW and RPBE are single points on those structures. optB88-vdW is close kin to rev-vdW-DF2, so their agreement shows little, and RPBE has no dispersion, so it binds large fragments too weakly. A star marks what is adsorbed. Each fragment is alone in its cell on a clean face, where a film that grows is crowded and rough. Energies are electronic, with no zero-point energy unless they say so. The slab is Mo64, with its lowest 32 atoms held, in a cell of 1.12 nm² by 25 Å, with a dipole correction. Its k-mesh is 2×2 shifted for structures and 3×3 for energies, which are extrapolated from a Gaussian smearing of 0.2 eV. Each energy had a search for lower electronic states. rev-vdW-DF2's also tested for a magnet, and the other methods have spin only where it found one. Wavenumbers are with the slab held still, so by the reduced mass the stretch of a bond to one of its atoms is too low, by up to about half where that atom is much the lighter. Reactants and products are each at their lowest found, and apart, from runs that aren't among those timed here. Atoms count as bonded within 1.22 times the sum of their covalent radii plus 0.1 Å, and hollows of different stacking aren't told apart.", "search": "The learned potential PET-MAD began 18 scans and 40 guesses with the bonds half made, and refined the lowest, which it also tried at 24 other places. Another learned potential climbed from 32 copies of the lowest tops. DFT tried 4 of the lowest paths, and a lower one may exist. Moves between sites and conformers are taken to be faster than the step. One calculator jumped between all these structures, which is the likely cause of any warning on its trajectory's energy.", "known_errors": ["Against 15 barriers of small molecules on Ru, Rh, Ir and NiAl, derived from measurements (three are those of functionals that match molecular beams, one of them RPBE), the mean absolute error was 0.41 eV (46% of the mean size) in rev-vdW-DF2, 0.50 (55%) in r²SCAN+rVV10, 0.35 (39%) in optB88-vdW and 0.16 (18%) in RPBE. On average rev-vdW-DF2 put the 7 from the gas 0.56 eV (77%) too low, the 5 splittings on the surface 0.29 eV (31%) too low and the 3 recombinations 0.28 eV (22%) too high. In rev-vdW-DF2, 29 differences between them of over 0.2 eV (0.87 on average) were 58% off, and 86% had the right sign. So rev-vdW-DF2 missed our pass mark (0.2 eV and 25%, with differences under 50% off and 85% right in sign). RPBE met it. Trends between faces are barely tested. No measured case had a halogen, a precursor or a large ligand, or was on Mo or a silicide.", "A random 162 steps were searched again on PET-MAD alone, about three times as hard and from another seed. In rev-vdW-DF2 its top was over 0.1 eV lower (about 14% of a typical barrier) in 24, and that much higher in 11. Only 10 of the lower ones were converged saddles that lead to the products, and those were at most 0.5 eV lower.", "As a test of the program alone, VASP made r²SCAN+rVV10 single points on the same structures for 1099 steps of smaller fragments without spin. Its barriers differed from our DFT code's by a mean 0.004 eV (0.6% of their mean size), and by at most 0.03."], "outcome": "The top is a saddle that was converged on DFT's forces, with a negative curvature along its mode. DFT relaxations from its two sides gave the structures before and after it. Those could stop at 0.05 eV/Å, so either may be a shelf and no true minimum.", "top_above_the_reactants_eV": {"rev-vdW-DF2": 1.24, "r²SCAN+rVV10": 1.25, "optB88-vdW": 1.32, "RPBE": 1.34, "range": "0.10 eV, 8% of their mean size (0.08 eV without RPBE)"}, "reaction_energy_eV": {"rev-vdW-DF2": 0.22, "r²SCAN+rVV10": 0.15, "optB88-vdW": 0.32, "RPBE": 0.36, "range": "0.21 eV, 80% of their mean size (0.17 eV without RPBE)", "signs": "agree"}, "rates": {"about": "By transition-state theory, at kT/h over the highest in free energy of the top and the two sides, with no tunnelling, diffusion or count of equivalent paths. Where two fragments meet, a constant is per site, and is to be multiplied by both coverages. The adsorbate's atoms vibrate harmonically on a rigid slab, with imaginary modes and those under 50 cm⁻¹ raised to that, which understates the entropy of what is loosely bound.", "°C": [200, 300, 400], "forward": {"rev-vdW-DF2_zero_point_change_to_the_top_eV": -0.13, "rev-vdW-DF2_prefactor_over_the_top_at_300_°C_per_s": "3.6e+12", "log10_rate_constant_per_s": {"rev-vdW-DF2": [0.7, 2.9, 4.4], "r²SCAN+rVV10": [0.6, 2.8, 4.3], "optB88-vdW": [-0.1, 2.2, 3.8], "RPBE": [-0.4, 1.9, 3.6], "range": [1.1, 1.0, 0.8], "range_without_RPBE": [0.8, 0.7, 0.6]}}, "backward": {"rev-vdW-DF2_zero_point_change_to_the_top_eV": -0.12, "rev-vdW-DF2_prefactor_over_the_top_at_300_°C_per_s": "7.9e+12", "log10_rate_constant_per_s": {"rev-vdW-DF2": [3.2, 5.0, 6.2], "r²SCAN+rVV10": [2.4, 4.3, 5.6], "optB88-vdW": [3.4, 5.1, 6.3], "RPBE": [3.6, 5.3, 6.5], "range": [1.2, 1.0, 0.9], "range_without_RPBE": [1.0, 0.8, 0.7]}}}, "in_rev-vdW-DF2": {"apart": {"CH3C(CH2)CH3*": "C to 3 Mo; H to 1 Mo; C to 1 Mo", "O*": "O to 3 Mo", "CH3C(CH2)CH2*": "C to 3 Mo; H to 1 Mo (×2); C to 1 Mo; C to 2 Mo", "OH*": "O to 3 Mo"}, "along_the_path": {"before": {"eV_against_the_top_on_the_structures_mesh": -1.08, "parting_C9–H12_Å": 1.14, "forming_H12–O13_Å": 2.22, "bonded": "C to 2 Mo (×2); H to 1 Mo (×2); C to 1 Mo; O to 3 Mo"}, "top": {"eV_against_the_top_on_the_structures_mesh": 0.0, "parting_C9–H12_Å": 1.57, "forming_H12–O13_Å": 1.18, "bonded": "C to 2 Mo (×2); H to 1 Mo; C to 1 Mo; O to 3 Mo"}, "after": {"eV_against_the_top_on_the_structures_mesh": -0.61, "parting_C9–H12_Å": 2.88, "forming_H12–O13_Å": 0.97, "bonded": "C to 2 Mo (×3); H to 1 Mo; O to 3 Mo"}}, "at_the_top": {"bonds_to_the_slab_Å": {"C1–Mo(s)": [2.26, 2.41], "H3–Mo(s)": [2.11], "C4–Mo(s)": [2.39, 2.42], "C9–Mo(s)": [2.3], "O13–Mo(s)": [2.14, 2.15, 2.19]}, "own_bonds_Å": {"C1–C4": 1.48, "C4–C5": 1.52, "C4–C9": 1.51, "H12–O13": 1.18}, "bader_charge_e": -1.61, "bader_charges_e": {"C1": -0.38, "C4": -0.22, "C5": 0.02, "C9": -0.36, "O13": -1.16}, "work_function_eV": {"clean": 4.84, "with_it": 4.26}, "d_band_centre_of_the_bonded_atoms_when_clean_eV": -0.21, "largest_move_of_a_slab_atom_Å": 0.18, "wavenumbers_cm-1": "1133i 114 121 168 210 256 278 316 345 373 422 433 476 513 590 635 740 858 936 939 961 1003 1048 1088 1187 1211 1281 1348 1358 1394 1410 1423 2575 2883 2912 2942 2977 2990 2999", "structure_Å": "C1 0.00 0.00 1.98; H2 0.28 -0.86 2.60; H3 -1.12 0.17 2.11; C4 0.79 1.24 2.17; C5 2.04 1.11 3.03; H6 2.63 0.22 2.78; H7 2.69 1.99 2.94; H8 1.74 1.02 4.10; C9 0.02 2.52 2.38; H10 0.62 3.25 2.95; H11 -0.92 2.32 2.93; H12 -0.94 3.54 1.66; O13 -1.81 4.27 1.35; Mo(s) -1.40 0.10 0.02; Mo(s) 1.32 0.07 0.15; Mo(s) 0.54 2.56 0.15; Mo(s) -2.29 2.60 0.02; Mo(s) -3.21 5.23 0.05; Mo(s) -0.41 5.22 0.02"}}, "run_times": ["a search for a fragment's poses with the learned potential PET-MAD (76 atoms): 116 s on 16 vCPUs (AMD EPYC).", "a search for a step's saddles with the learned potential PET-MAD (77 atoms): 1,029 s on 16 vCPUs (AMD EPYC).", "rev-vdW-DF2 search for a saddle and its ends in our DFT code, with the learned potential PET-MAD choosing the steps, 2 runs (77 atoms): 365 to 649 s each on 16 vCPUs (AMD EPYC).", "rev-vdW-DF2 relaxation of a slab in our DFT code (64 atoms): 29 s on 16 vCPUs (AMD EPYC).", "rev-vdW-DF2 single point on a slab in our DFT code, with a search for lower electronic states, 3 runs (64 to 77 atoms): 20 to 302 s each on 16 vCPUs (AMD EPYC).", "r²SCAN+rVV10 single point on a slab in our DFT code, with a search for lower electronic states, 2 runs (64 to 77 atoms): 146 to 166 s each on 16 vCPUs (AMD EPYC).", "optB88-vdW single point on a slab in our DFT code, with a search for lower electronic states, 2 runs (64 to 77 atoms): 41 to 48 s each on 16 vCPUs (AMD EPYC).", "RPBE single point on a slab in our DFT code, with a search for lower electronic states, 2 runs (64 to 77 atoms): 45 to 53 s each on 16 vCPUs (AMD EPYC).", "searches for saddles and their ends with a learned potential, and not DFT (77 atoms): 13 s on one shared H100.", "rev-vdW-DF2 force constants of an adsorbate by finite differences in our DFT code, 3 runs (77 atoms): 323 to 446 s each on 16 vCPUs (AMD EPYC)."]}